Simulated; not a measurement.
{"formula": "UCoGa5", "space_group": "P4/mmm", "property": "Raman spectrum", "method": {"name": "harmonic modes at Γ, from force constants by displacements in r²SCAN", "program": "The DFT code, with our own scripts for the modes and their symmetries", "known_error": "In our tests on 8 metals, half of 23 measured Raman lines were met within 2.1%, but three were 13 to 15% off."}, "notes": ["The lines' areas aren't calculated.", "Scattering by magnons is left out.", "The k-points can move a metal's low modes far: in our tests a denser mesh raised one by half in one metal, and made a large imaginary one real in another.", "The vibrations are calculated without spin–orbit coupling, which can shift them with such heavy atoms.", "The remaining notes are on the crystal's structure and ground state.", "A partly filled 5f shell has several states in r²SCAN, and a calculation can end in one that is up to 0.1 eV per atom above the lowest, with another gap and another ranking of the magnetic orders. In our tests, r²SCAN's volumes for metals with moments on uranium ran from 4% too small to 7% too large.", "DFT can miss strong correlation in the 5f bands of uranium, so the real states at the Fermi level may be quite different.", "r²SCAN can give a metal moments that are too large, or that the real one lacks, and can choose the wrong order."], "caution": "Some of these results are doubtful; see the notes after them.", "values": {"lines_allowed_by_symmetry": 4, "strongest_line_cm-1": null, "strongest_line_percent_of_area": null, "strongest_line_efficiency_1e-9_per_cm_per_sr": null, "total_efficiency_1e-9_per_cm_per_sr": null, "lines": [{"frequency_cm-1": 95, "symmetry": "Eg", "kinetic_energy_and_motion": "Ga 100%"}, {"frequency_cm-1": 181, "symmetry": "Eg", "kinetic_energy_and_motion": "Ga 100%"}, {"frequency_cm-1": 213, "symmetry": "B1g", "kinetic_energy_and_motion": "Ga 100%"}, {"frequency_cm-1": 222, "symmetry": "A1g", "kinetic_energy_and_motion": "Ga 100%"}], "optical_modes_by_where_symmetry_allows_them": {"Raman": "A1g + B1g + 2Eg", "infrared": "3A2u + 4Eu", "neither Raman nor infrared": "B2u"}}, "structure": {"cell": {"a": 4.211, "c": 6.772}, "sites": [["U", "1a", 0, 0, 0], ["Co", "1b", 0, 0, 0.5], ["Ga", "1c", 0.5, 0.5, 0], ["Ga", "4i", 0, 0.5, 0.3108]], "relaxed_in": "r²SCAN", "starting_structure": "a measured one from the Crystallography Open Database"}, "ground_state": {"method": "r²SCAN", "program": "dft", "energy_above_hull_meV_per_atom": 0, "magnetic_order": "antiferromagnetic"}, "notes_on_the_results": {"notes": ["In r²SCAN the crystal has no gap, so any laser would be in resonance.", "A separate calculation of its harmonic spectrum, by frozen waves, found no imaginary mode at its own wavevectors.", "The remaining notes are on the crystal's structure and ground state.", "The ground state's moments on uranium are the spins alone, without the orbital moments that spin–orbit coupling brings. The real moments on uranium, and their order, may be quite different, and in many such metals they vanish."]}, "run_times": {"this_property": ["r²SCAN finite-difference Γ-point phonons with their ground state (14 atoms, 360 k-points, spin-polarised): 29 min on 16 vCPUs (Intel Xeon)."]}}